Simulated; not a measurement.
{"formula": "Na2Te2O5", "space_group": "C2/c", "property": "point defect", "of": {"defect": "F on O's site", "site": ["O", "8f", 0.1459, 0.4958, 0.248]}, "method": {"name": "r²SCAN supercell at one k-point, searched from several starting structures in PBEsol, corrected for its size, and set against HSE06's band edges", "program": "VASP 6.6.1, with our DFT code for the band edges and the permittivity, and pydefect 0.10.1 for the correction"}, "notes": ["The remaining notes are on the crystal's structure and ground state.", "The gap in r²SCAN is typically 20 to 30% too narrow, by our tests."], "caution": "Some of these results are doubtful; see the notes after them.", "structure": {"cell": {"a": 23.513, "b": 4.894, "c": 9.741, "beta": 102.63}, "sites": [["Na", "8f", 0.0511, 0.0174, 0.4111], ["Na", "8f", 0.1709, 0.0068, 0.706], ["Te", "8f", 0.06, 0.4954, 0.1779], ["Te", "8f", 0.1896, 0.4114, 0.4537], ["O", "8f", 0.046, 0.47, 0.861], ["O", "8f", 0.0523, 0.1194, 0.1549], ["O", "8f", 0.1459, 0.4958, 0.248], ["O", "8f", 0.1475, 0.0989, 0.4621], ["O", "8f", 0.2469, 0.252, 0.3654]], "relaxed_in": "r²SCAN", "starting_structure": "a measured one from the Crystallography Open Database"}, "values": {"host_band_gap_eV": 4.09, "stable_charges": [1, -1], "transition_levels": [{"charges": "+1/-1", "above_valence_band_eV": 2.66, "below_conduction_band_eV": 1.43}], "formation_energy_with_fermi_level_at_valence_band_top_eV": {"+1": -1.1, "0": 1.83, "-1": 4.22}, "formation_energy_with_fermi_level_in_mid_gap_eV": 0.94, "growth_for_these_energies": {"favours_the_defect": "most", "chemical_potentials_from_elements_at_0_K_eV": {"F": -3.46, "O": -1.63}, "in_equilibrium_with": ["elemental Te", "solid Na₂Te₄O₉ from the Materials Project", "solid NaF from the Materials Project"]}, "capture_of_a_carrier": {"charge_before": -1, "captures": "hole", "zero_phonon_line_eV": 2.39, "relaxation_energy_eV": 1.56, "mean_phonon_energy_meV": 29, "huang_rhys_factor": null, "classical_barrier_to_nonradiative_capture_eV": 0.11, "emission_peak_if_radiative_eV": 0.82, "emission_width_at_300_K_eV": 0.7}}, "ground_state": {"method": "r²SCAN", "program": "our DFT code", "energy_above_hull_meV_per_atom": 0, "magnetic_order": "none"}, "notes_on_the_results": {"notes": ["Charges from +1 to −1 were calculated, in a supercell of 72 atoms whose images lie 9.8 Å apart. There, at one mean-value k-point, away from Γ, VASP relaxed 14 defect structures with PBEsol, and then, with r²SCAN, the best at each charge that the defect held. A relaxation stops, often at its first step in the second functional, once it is predicted to gain under 4 meV more in the first or 8 meV in the second, and that gain is counted. One that runs out of steps may have up to 50 meV left. The size correction (after Kumagai and Oba) uses a static permittivity of 6 to 40 by axis. Of three sites it is on the one that is lowest at a charge of +1, by 0.14 and 0.17 eV in PBEsol. Its other charges were started only there, and on another site its levels may differ. Of the five sites that O has, only three were calculated.", "Aligned by the mean electrostatic potential, HSE06's valence-band top lies 0.48 eV below r²SCAN's, and its conduction-band bottom 0.26 eV above r²SCAN's, whose gap is 3.35 eV with the supercell's settings. These values leave out spin–orbit coupling, which narrows the ground state's gap by 0.04 eV. Unless it is said below, a deep level stays put while those edges move, so its depth changes by that edge's shift.", "The level (+1/−1) takes more than one electron at once (negative U), and there the charge 0 lies 0.27 eV higher.", "At a charge of +1, it has 2 Te at 2.26 to 2.37 Å, 2 Na at 2.52 to 2.60 Å and 1 O at 2.70 Å, where O had 2 Te at 1.99 to 2.08 Å, 2 Na at 2.57 Å and 1 O at 2.68 Å. At a charge of −1, it has 1 Na at 2.26 Å and 2 Te at 2.27 to 2.31 Å, where O had 2 Te at 1.99 to 2.08 Å and 2 Na at 2.57 Å (of which 1 Na is now 2.98 Å away and 1 Te is now 3.27 Å away), and lies 1.4 Å off the site.", "At a charge of −1 the defect can capture a hole from the valence-band top, which frees 2.39 eV. The atoms then move, by 14.4 amu^½ Å in mass-weighted distance, and give 1.56 eV to phonons, so the emission peaks at 0.82 eV. Of that relaxation, 0.34 eV is the correction for the cell's size, mostly for the ions' polarisation beyond it. The motion and its forces are only those within the cell. By the forces that set off that motion, the phonons' mean energy is 29 meV, and so the Huang–Rhys factor is 53. That makes the band 0.50 eV wide at half its height in the cold, and 0.70 eV at 300 K. The two states' parabolas cross 0.11 eV up, which is the classical barrier to capture without light. Any error in HSE06's gap passes into these energies. This capture is at the level (0/−1), 2.39 eV above the valence-band top and 1.70 eV below the conduction-band bottom. That isn't among the levels above, since the state at a charge of 0 misses being stable by 0.27 eV where it comes nearest. In that state, with one unpaired electron and 55% of the atoms' spin on one Te, it has 1 Te at 2.09 Å, 2 Na at 2.37 to 2.61 Å and 1 O at 2.55 Å, where O had 2 Te at 1.99 to 2.08 Å, 2 Na at 2.57 Å and 1 O at 2.68 Å (of which 1 Te is now 2.74 Å away), and lies 0.5 Å off the site. Stiff modes rule the phonons' mean energy, and far softer ones the atoms' motion, so that Huang–Rhys factor can't be trusted. The hole is taken from its band's edge, though by this method it first traps itself in this crystal, by 0.44 eV, which would lower the zero-phonon line by as much. In our tests in GaN, this method's emission peaks were 0.15 to 0.9 eV too low.", "F₂ and O₂ are taken as no richer than at 1000 K and 1 bar, and all else is at 0 K. With the Fermi level less than 1.10 eV above the valence-band top its energy is below zero, so it would form until it had pushed the Fermi level back.", "Only the nearest neighbours are listed, so longer bonds may be left out. HSE06 often makes so wide a gap too narrow, by a few tenths of an eV or, in the widest, by over 2 eV, so levels may lie further from one edge or both than is given, and one just inside the true gap may be missed. The edges' error also passes into the formation energies of charged states, and of those with a shallow or localised carrier."], "on_the_method": {"known_error": "Twenty donors' levels were 0.15 eV from measured ones on average, but the seven deeper than 0.1 eV were 0.4 off and the worst 1.4; formation energies were 0.5 eV off for Schottky and Frenkel pairs, nearly all in halides, and a like calculation of neutral oxygen vacancies was 0.8 eV off."}}, "run_times": {"this_property": ["Our DFT code, r²SCAN single point (36 atoms, 25 k-points): 34 s on 4 vCPUs (Intel Xeon Platinum 8259CL).", "Our DFT code, HSE06 single point with band energies (36 atoms, 10 k-points, bands at 4 k-points): 4.7 min on 16 vCPUs (Intel Xeon).", "Our DFT code, r²SCAN single point with band energies (36 atoms, 36 k-points, bands at 4 k-points): 36 s on 4 vCPUs (Intel Xeon 6975P-C).", "Our DFT code, r²SCAN DFPT Γ-point phonons, permittivity and Born charges with their ground state (36 atoms, 25 k-points, further k-points of its own for the field's response): 8 s on one H100 GPU.", "pydefect, finite-size charge corrections, 14 runs: 2 to 5 s each on 4 vCPUs, summing to 42 s.", "Its runs, timed or not, include those on the perfect crystal, and any on an element, but not those behind its hull of competing phases."]}}